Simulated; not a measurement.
{"formula": "ZnH2C4O4", "space_group": "C2/c", "property": "band gap under pressure", "method": {"name": "r²SCAN, from cells of slightly less and more volume with the shape and atoms relaxed, at 0 K", "program": "dft", "known_error": "In our tests of r²SCAN on nine mostly stiff crystals without moments, the gap's dE/d ln V was on average 1.0 eV from the measured one and its dE/dP 7 meV per GPa, though a soft crystal's error per GPa can be many times that."}, "notes": ["The remaining notes are on the crystal's structure and ground state.", "The gap in r²SCAN is typically 20 to 30% too narrow, by our tests."], "caution": "Some of these results are doubtful; see the notes after them.", "values": {"gap_slope_with_pressure_meV_per_GPa": -89.8, "gap_slope_with_log_volume_eV": 0.64, "least_direct_gap_slope_with_log_volume_eV": 0.64, "hydrostatic_bulk_modulus_GPa": 7.2}, "structure": {"cell": {"a": 8.241, "b": 5.296, "c": 11.351, "beta": 104.6}, "sites": [["Zn", "4e", 0, 0.1531, 0.25], ["H", "8f", 0.0827, 0.3042, 0.031], ["C", "8f", 0.2007, 0.2109, 0.0348], ["C", "8f", 0.2486, 0.0019, 0.6216], ["O", "8f", 0.1193, 0.3775, 0.3791], ["O", "8f", 0.1569, 0.0577, 0.6922]], "relaxed_in": "r²SCAN", "starting_structure": "a measured one from the Crystallography Open Database"}, "ground_state": {"method": "r²SCAN", "program": "dft", "energy_above_hull_meV_per_atom": 189, "band_gap_eV": 3.48, "magnetic_order": "none"}, "notes_on_the_results": {"notes": ["With 2% less and more volume (steps of 0.02 in ln V), and the shape and atoms relaxed, the pressure changes by +0.18 and −0.11 GPa, which is a bulk modulus of 7.2 GPa. Each 1% of volume changes a by −0.35%, b by 0.91% and c by 0.46%, and the angles too.", "The r²SCAN gap changes by −12 meV when squeezed and by +13 meV when stretched, so dE/d ln V is 0.64 eV and dE/dP is −89.8 meV per GPa.", "The gap stays direct, so the least direct gap has nearly the same slope.", "A slope of under 1 eV in the volume is within the method's error, so even its sign is unsure."]}, "run_times": {"this_property": ["r²SCAN relaxation in a fixed cell, 9 runs (22 atoms, 180 k-points): from 11 s (1 step) to 33 s (8 steps) on 16 vCPUs, summing to 3.0 min.", "r²SCAN single point with band energies, 3 runs (22 atoms): from 6 s (36 k-points, bands at 33 k-points) to 10 s (36 k-points, bands at 52 k-points) on 16 vCPUs (AMD EPYC), summing to 23 s.", "Together these used 53 vCPU-minutes."]}}